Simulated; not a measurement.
{"film": "amorphous In–Ga–Zn oxide (In:Ga:Zn = 2:1:2)", "defect": "an added O₂ molecule", "series": "O₂ molecules in amorphous In–Ga–Zn oxide (In:Ga:Zn = 2:1:2), from site to site", "method": "Plane-wave PAW DFT in our DFT code, at the one k-point (¼, ¼, ¼) and at the film's own fixed lattice. r²SCAN found the structures, with the middle of a smooth cutoff at 330 eV in the searches and then at 540 eV. HSE06, DD-PBE0 and HISS are single points at those structures, at 510 eV. DD-PBE0 has 1/ε∞ = 0.265 of exact exchange, by the film's calculated ε∞, and HISS is a double range-separated hybrid. An even number of electrons was relaxed without spin, and then tested for a lower magnetic state in r²SCAN, but not in the hybrids. \"HSE06, relaxed\" is no single point, but has each structure converged again in HSE06. At each charge DFT relaxed starting structures about the site. Where a first round of those gave a form of the wanted sort, with an even number of electrons, a learned potential proposed more. The lowest form of that sort was taken, which needn't be the lowest in the cell. Where hops were searched, it then settled, step by step, into any lower minimum that it reaches with its charge kept, either over less than 0.2 eV or, if that minimum is no hop away, by a way no higher than its lowest hop. The film wasn't annealed about it. The two added O stay bonded: as a molecule at 0, a superoxide at −1 and a peroxide at −2. Unlike other even forms, the molecule was relaxed with spin, as a triplet, and has to keep at least 1.4 of its spin of 2 on its own atoms. Two separate added O may lie lower, and so may the charge −4, as two oxide ions. The first starts lay within about 3.5 Å of the chosen O, and were followed wherever they relaxed to. No dispersion correction was added, which would lower a molecule's energy in the film. Its turning and rattling are treated as harmonic vibrations, which is crude in a wide void. A formation energy has the Fermi level at the same method's conduction edge, counts O from ½O₂ at rest, and has Kumagai and Oba's correction for a charge's images. A level (q/q′) is the Fermi level at which those charges' lowest forms tie. Unless they say otherwise, levels are counted from the same method's conduction edge in the perfect cell, with its atoms at rest, so a positive one is in the band. The valence edge is that cell's highest filled level, and a level under it means that the holes would rather be in the band. Two charges' forms may lie at different places, and what is calculated from both then includes the energy of that move. The edges are from a 2×2×2 mesh through Γ. Electrons that spread over more than a quarter of the atoms are the band's, and give no value. Atoms' charges and spins, lengths and harmonic wavenumbers are r²SCAN's, the last with all but the defect's own atoms held. A free energy adds the ideal gases, those atoms' modes and an O₂'s spin states, less the chosen O's three modes for each O of the film that those atoms include or replace, and no other change in the film's vibrations or edges. To see whether the glass itself had relaxed, each of r²SCAN's forms was undone and relaxed, which can miss a gain. A form one hop away wasn't, and may include one. It's the end of a hop that was recorded, and others may end lower. In, Ga and Zn count as bonded to O, F or N within 2.65, 2.35 and 2.5 Å, and to Cl within 0.35 more. Two anions are bonded within 2.1 Å, or 2.3 with Cl. A metal's count of O leaves out an added O₂. Its bond to O is broken or made if it passes that length by 0.15 Å on both sides. Coordinates are in Å from the middle of the defect's anions, or from the O that has most of a lone hole, as are a form's distances to the chosen site and to other forms. The film's change leaves out any atom that is added or taken out, with its bonds.", "film's_making": "The film is modelled by 7 cubic, periodic and stoichiometric cells of 161 atoms, with no surface and no hydrogen of their own. A learned potential cooled each from a melt, at 10 K/ps from 1,900 to 700 K, at no pressure. 1 more of this film's cells was dropped for beginning to crystallise. r²SCAN relaxed the cells to zero pressure, though a cube keeps a shear stress of about 1 GPa, and aged them: it put a vacancy (neutral, and +2) or a proton at each O, or a hydride beside each metal atom, relaxed, undid that and relaxed again, and kept any form that was over 0.04 eV lower with no O–O or metal–metal bond. A wider search can still find lower ones. A sputtered or ALD film isn't made so, and its structure may differ.", "known_errors": "At 30 sites of ten such defects in three compositions, r²SCAN's search was repeated with up to twice the starts and other random shakes. Of their 55 forms, 51 kept their energy within 0.05 eV. The other four differed by 0.3 to 0.5 eV (20 to 35% of r²SCAN's mean gap), two each way, so a search can miss a lower form. In cells four times as large, relaxed again in r²SCAN at the lower cutoff and with no new search, 55 formation energies moved by 0.13 eV, and 39 levels by 0.12 (root mean squares; both about 9% of that gap). Those of charged added O, of two holes and of two trapped electrons moved by up to 0.5. At the same structures, 16 r²SCAN levels differed in VASP by 0.04 eV, and 47 formation energies by 0.08 (root mean squares; 3 and 6% of that gap). From each method's conduction edge, 27 two-electron levels of added O, and of N, F or Cl in an O's place, lay on average 0.60 eV higher in r²SCAN than in the RPA with G₀W₀'s edge, and 0.42 higher in HSE06 (20 and 14% of G₀W₀'s gap). DD-PBE0's and HISS's differed from the RPA's by 2 and 4% of it (root mean squares).", "lab_check": "No energy or level of this defect in an amorphous film was compared with a measurement, so those and their trends with composition are unchecked. We found no sound measured energy of a peroxide of In, Ga or Zn. In crystals, the enthalpies of making Li₂O₂, SrO₂ and BaO₂ from their metals' oxides and O₂ were compared with measured ones, at 298 K and with r²SCAN's harmonic modes. HSE06's were too high by 0.29 eV for each added O (a root mean square; 49% of their size), which misses our bar of 0.2 eV, DD-PBE0's by 49%, HISS's by 41% and r²SCAN's by 27%. HSE06's changes between metals were off by 17% of the measured changes, within our bar of 50%. HSE06's gap of amorphous InGaZnO₄ is 21% under measured ones, and DD-PBE0's and HISS's are 8 to 9% over.", "cell": {"atoms": "In28 Ga14 Zn28 O91", "side_Å": 12.74, "film's_density_g/cm³": 6.03}, "site": "cell 1, site 118, an O that was chosen beside its cell's widest void", "cell's_gap_eV": {"r²SCAN": 1.28, "HSE06": 2.4, "DD-PBE0": 3.24, "HISS": 3.3, "HSE06, relaxed": 2.45}, "calculated_static_permittivity_in_the_correction": 13.2, "charges": [{"charge": "0", "starting_structures": "28, of which 3 shared their charge with a band, or had another spin on the molecule", "it_is": "a triplet O₂ molecule", "bonds": ["O–O at 1.218 Å"], "its_anions": [{"atom": "O", "its_metals_(and_how_many_O_each_has)": "none", "Bader_charge_e": -0.08, "spin": 0.89}, {"atom": "O", "its_metals_(and_how_many_O_each_has)": "Zn at 2.32 Å (4 O)", "Bader_charge_e": -0.14, "spin": 0.82}], "from_the_chosen_site_Å": 2.06, "film's_change": {"furthest_move": "O by 0.60 Å", "move_over_0.5_Å": "1 O"}, "its_own_atoms'_wavenumbers_cm⁻¹": [1464, 246, 215, 184, 174, 122], "formation_energy_eV": {"r²SCAN": 0.9, "HSE06": 1.42, "DD-PBE0": 1.4, "HISS": 1.34, "HSE06, relaxed": 1.4}, "to_add_for_a_free_energy_eV": {"against": "0.2 bar of O₂", "100 °C": 0.66, "250 °C": 0.9}}, {"charge": "−1", "starting_structures": "14", "it_is": "a superoxide ion", "bonds": ["O–O at 1.327 Å"], "its_anions": [{"atom": "O", "its_metals_(and_how_many_O_each_has)": "Zn at 2.23 Å (4 O)", "Bader_charge_e": -0.42, "spin": 0.42}, {"atom": "O", "its_metals_(and_how_many_O_each_has)": "Zn at 2.08 Å (3 O), Zn at 2.17 Å (4 O)", "Bader_charge_e": -0.44, "spin": 0.42}], "from_the_chosen_site_Å": 2.98, "film's_change": {"furthest_move": "O by 1.53 Å", "move_over_0.5_Å": "5 O, 2 Zn and 1 In", "bonds_broken": "2 In–O and 3 Zn–O", "bonds_made": "1 In–O, 3 Ga–O and 2 Zn–O"}, "its_own_atoms'_wavenumbers_cm⁻¹": [1147, 421, 287, 242, 233, 187], "highest_filled_Kohn–Sham_level,_where_it's_over_the_valence_edge_and_lies_at_the_defect,_from_the_conduction_edge_eV": {"r²SCAN": -1.01, "HSE06, relaxed": -2.18}, "formation_energy_eV": {"r²SCAN": 0.36, "HSE06": 0.74, "DD-PBE0": 0.37, "HISS": 0.3, "HSE06, relaxed": 0.68}, "of_which_the_images'_correction_in_r²SCAN_eV": 0.06, "to_add_for_a_free_energy_eV": {"against": "0.2 bar of O₂"}}, {"charge": "−2", "starting_structures": "40", "it_is": "a peroxide ion", "bonds": ["O–O at 1.469 Å"], "its_anions": [{"atom": "O", "its_metals_(and_how_many_O_each_has)": "Zn at 2.03 Å (4 O), Zn at 2.26 Å (4 O)", "Bader_charge_e": -0.7}, {"atom": "O", "its_metals_(and_how_many_O_each_has)": "Zn at 1.97 Å (3 O), Zn at 2.05 Å (4 O), In at 2.48 Å (4 O)", "Bader_charge_e": -0.74}], "from_the_chosen_site_Å": 2.95, "film's_change": {"furthest_move": "O by 1.59 Å", "move_over_0.5_Å": "3 O", "bonds_broken": "2 In–O and 1 Zn–O", "bonds_made": "1 In–O and 3 Ga–O"}, "its_own_atoms'_wavenumbers_cm⁻¹": [898, 523, 387, 327, 275, 243], "highest_filled_Kohn–Sham_level,_where_it's_over_the_valence_edge_and_lies_at_the_defect,_from_the_conduction_edge_eV": {"r²SCAN": -0.53, "HSE06": -1.65, "DD-PBE0": -2.5, "HISS": -2.64, "HSE06, relaxed": -1.61}, "formation_energy_eV": {"r²SCAN": 0.04, "HSE06": 0.17, "DD-PBE0": -0.57, "HISS": -0.7, "HSE06, relaxed": 0.07}, "of_which_the_images'_correction_in_r²SCAN_eV": 0.37, "to_add_for_a_free_energy_eV": {"against": "0.2 bar of O₂", "100 °C": 0.77}}], "between_the_charges'_forms_in_r²SCAN_Å": {"0 and −1": 4.9, "0 and −2": 4.9, "−1 and −2": 0.1}, "levels_from_the_conduction_edge_eV": {"(0/−2)": {"r²SCAN": -0.43, "HSE06": -0.63, "DD-PBE0": -0.99, "HISS": -1.02, "HSE06, relaxed": -0.66}, "(0/−1)": {"r²SCAN": -0.54, "HSE06": -0.68, "DD-PBE0": -1.04, "HISS": -1.04, "HSE06, relaxed": -0.72}, "(−1/−2)": {"r²SCAN": -0.32, "HSE06": -0.57, "DD-PBE0": -0.94, "HISS": -1.01, "HSE06, relaxed": -0.61}}, "correlation_energy_U,_the_second_electron's_level_less_the_first's_eV": {"r²SCAN": 0.22, "HSE06": 0.11, "DD-PBE0": 0.1, "HISS": 0.03, "HSE06, relaxed": 0.11}, "stablest_of_these_charges_at_the_conduction_edge,_before_any_hop": {"r²SCAN": "−2", "HSE06": "−2", "DD-PBE0": "−2", "HISS": "−2", "HSE06, relaxed": "−2"}, "those_methods_agree_on_it": true, "notes": ["At charge −1, the film doesn't go back once the defect is undone, but in r²SCAN stays 0.18 eV over where it began."], "note_on_the_runs": "A run of rough relaxations has up to four, with the time of all and the steps of the longest.", "run_times": ["rough r²SCAN relaxations of a search, in our DFT code, 7 runs (163 atoms): 384 to 2,538 s each on 8 vCPUs (AMD EPYC, Intel Xeon).", "rough r²SCAN relaxations of a search, in our DFT code, 30 runs (161 to 163 atoms): 65 to 1,271 s each on 4 vCPUs (AMD EPYC, Intel Xeon).", "relaxations with a learned potential, and not DFT, 2 runs (163 atoms): 5 to 6 s each on one shared H100.", "r²SCAN relaxation and single point, in our DFT code (163 atoms): 899 s on 16 vCPUs (Intel Xeon).", "single points in HSE06, DD-PBE0, HISS, with the search for lower states, in our DFT code, 3 runs (163 atoms): 47 to 233 s each on one H100.", "HSE06 relaxation and single point, in our DFT code, 3 runs (163 atoms): 26 to 89 s each on one H100.", "r²SCAN force constants by finite differences, in our DFT code, 4 runs (161 to 163 atoms): 369 to 2,259 s each on 8 vCPUs (AMD EPYC, Intel Xeon).", "r²SCAN relaxation and single point, in our DFT code, 3 runs (161 to 163 atoms): 149 to 604 s each on 8 vCPUs (AMD EPYC, Intel Xeon).", "the molecule O₂ in each method, in our DFT code (2 atoms): 48 s on one H200.", "rough r²SCAN relaxations of a search, in our DFT code (161 atoms): 8 s on one H200.", "r²SCAN relaxation and single point, in our DFT code (161 atoms): 17 s on one H200.", "single points in HSE06, DD-PBE0, HISS, with the search for lower states, in our DFT code (161 atoms): 44 s on one H200.", "HSE06 relaxation and single point, in our DFT code (161 atoms): 26 s on one H200.", "single points in r²SCAN, HSE06, DD-PBE0, HISS, with the search for lower states, in our DFT code (161 atoms): 134 s on one H200.", "single points in HSE06, with the search for lower states, in our DFT code (161 atoms): 34 s on one H200."]}